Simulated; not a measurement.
{"formula": "KMnPuS3", "space_group": "Cmcm", "property": "refractive index and optical absorption", "method": {"name": "r²SCAN+rVV10 by independent particles, moved to HSE06's gap, without excitons, local fields, phonons or spin–orbit coupling", "program": "dft", "known_error": "We have no test on magnets, and in our tests on 54 other crystals with direct gaps over 1.2 eV, it missed the refractive index measured below the gap by 3% on average."}, "notes": ["Spin–orbit coupling, which is left out, splits a partly filled f shell, and may change the gap and this spectrum markedly.", "The onsets share the error of HSE06's gap. We have no test on such magnets, and in our tests on four magnetic dioxides of actinides HSE06 missed the measured gap by 0.3 eV on average.", "The remaining notes are on the crystal's structure and ground state.", "A partly filled 5f shell has several states in r²SCAN, and a calculation can end in one that is up to 0.1 eV per atom above the lowest, with another gap and another ranking of the magnetic orders.", "r²SCAN puts the filled 5f levels of plutonium too high and the empty ones too low, so the real gap may be much wider than r²SCAN's.", "With spin–orbit coupling a gap in r²SCAN+rVV10 is usually too narrow, so it needn't be nearer the real one than the gap without.", "r²SCAN+rVV10 can choose the wrong magnetic order, or give one to a crystal that really has none."], "caution": "Some of these results are doubtful; see the notes after them.", "structure": {"cell": {"a": 4.095, "b": 13.695, "c": 10.856}, "sites": [["K", "4c", 0, 0.2564, 0.25], ["Mn", "4c", 0, 0.5349, 0.25], ["Pu", "4a", 0, 0, 0], ["S", "4c", 0, 0.9388, 0.25], ["S", "8f", 0, 0.3727, 0.5685]], "relaxed_in": "r²SCAN+rVV10", "starting_structure": "a calculated one from the Alexandria database"}, "values": {"refractive_index_at_long_wavelengths": 2.2, "electronic_permittivity": 4.82, "refractive_index_at_589_nm": 2.32, "refractive_index_at_589_nm_by_polarisation": {"along a": 2.36, "along b": 2.11, "along c": 2.47}, "birefringence_at_long_wavelengths": 0.257, "birefringence_at_589_nm": 0.36, "abbe_number": null, "onset_of_direct_absorption_at_1_per_μm_eV": 2.62, "onset_above_band_gap_eV": 0.01, "onset_of_direct_absorption_at_10_per_μm_eV": 3.35, "direct_absorption_at_589_nm_per_μm": 0, "efficiency_of_an_ideal_solar_cell_0.5_μm_thick_by_direct_absorption_percent": 9.2}, "ground_state": {"method": "r²SCAN+rVV10", "program": "dft", "energy_above_hull_meV_per_atom": 33, "magnetic_order": "antiferromagnetic"}, "notes_on_the_results": {"notes": ["Every transition is moved up by 1.80 eV, which makes the least direct gap 2.62 eV, as in HSE06. That is also its band gap, to within 0.02 eV.", "The transition across r²SCAN+rVV10's least direct gap is weak: its Kane energy 2|p|²/m is 0.01 eV, as a mean over polarisations (0.00 along a, 0.00 along b and 0.04 along c). That is summed over the 2 transitions within about 0.03 eV of the lowest. No transition at that point up to 3.0 eV higher has a mean Kane energy of 1 eV.", "Some polarisation reaches 1 per μm at 2.62 eV, and at 3.10 eV all of them do, a spread of 0.48 eV. By axis, it is first reached at 2.63 eV along a, 2.74 eV along b and 2.62 eV along c. In between, the strongest absorption falls back to 1.4 per μm, at 2.75 eV.", "Up to 10 eV, the mean ε₂, smoothed by 0.1 eV, has peaks of 2.6 at 3.9 eV, 4.1 at 5.1 eV and 4.6 at 6.1 eV.", "The mean index rises by 0.1759 from 656 to 486 nm, for an Abbe number of 7.5, which doesn't count, since the crystal absorbs at or near those wavelengths.", "Sunlight (AM1.5G) offers 5.0 mA/cm² above the band gap of 2.60 eV, of which a film 500 nm thick on a mirror, with no reflection at its front, absorbs 4.3. With only the radiative loss of a perfect absorber with that gap, a film's efficiency would be 9.2%. That is as uncertain as the absorption near the edge.", "The shift exceeds the gap that it corrects, so the strength of the absorption near the edge is uncertain. Where that absorption is strong, the index is uncertain too, even at long wavelengths. In a magnet one shift for all transitions is crude, and those within an ion's own shell, which colour many such crystals, are missing. Its magnetic order, with its orbitals, has less symmetry than the given structure, and so adds to any difference between polarisations. Domains, or warmth, would average that part out. With Pu, spin–orbit coupling could lower the edge by anything from almost nothing to about 1.2 eV, and no value from this spectrum is corrected for that. If p, d or f levels of Pu form a band edge, spin–orbit coupling mixes them, which can brighten a weak or forbidden transition, though not one that parity forbids, and can shrink the spread between polarisations. r²SCAN+rVV10 misplaces the f levels of Pu, so the transitions from or to them are unreliable.", "The order of its spins splits polarisations that the given structure makes alike, so the spread of the onsets is unsure, and the birefringence may owe something to that order.", "The remaining notes are on the crystal's structure and ground state.", "The ground state's moments on plutonium are the spins alone, without the orbital moments that spin–orbit coupling brings. The real moments on plutonium, and their order, may be quite different, or they may vanish."]}, "run_times": {"this_property": ["HSE06 single point with band energies, 2 runs (24 atoms, 12 k-points, bands at 7 k-points, spin-polarised): 19 to 26 min each on 32 vCPUs (Intel Xeon).", "PBEsol+U single point, 2 runs (24 atoms, 4 k-points, spin-polarised): 29 s to 7.9 min each on 4 vCPUs (Intel Xeon).", "PBEsol+U search for the lowest filling of the orbitals (24 atoms, 4 k-points, spin-polarised, light settings): 8.0 min on 4 vCPUs (Intel Xeon).", "r²SCAN+rVV10 single point with independent-particle optics, 2 runs (24 atoms, 72 k-points, spin-polarised): 4.7 min (1 k-point for the optics, 104 empty bands) and 1.9 h (179 empty bands, k·p interpolation between the k-points) on 16 vCPUs (Intel Xeon).", "Together these used 56 vCPU-hours."]}}